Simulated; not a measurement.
{"formula": "Na4ZnBr6", "space_group": "Cc", "property": "electric field gradients and quadrupole couplings", "method": {"name": "r²SCAN+rVV10", "program": "dft", "known_error": "In our tests on 74 crystals, 83 quadrupole couplings of various elements lay typically 10% from the measured ones, and within 25% four times in five, though small ones can be far off."}, "notes": ["The gradients are for atoms at rest. Vzz is the tensor's principal value of largest size. A coupling is the size of eQVzz/h, for the isotope's tabulated quadrupole moment Q (Stone, IAEA, INDC(NDS)-0833, 2021). A site's number counts its element's sites in the structure's order.", "The remaining notes are on the crystal's structure and ground state.", "The gap of a halide in r²SCAN+rVV10 is typically 25 to 35% too narrow, by our tests."], "caution": "Some of these results are doubtful; see the notes after them.", "structure": {"cell": {"a": 13.437, "b": 7.6, "c": 13.856, "beta": 110.44}, "sites": [["Na", "4a", 0, 0.1112, 0], ["Na", "4a", 0.1281, 0.3145, 0.3363], ["Na", "4a", 0.2874, 0.3232, 0.6878], ["Na", "4a", 0.35, 0.1254, 0.0052], ["Zn", "4a", 0.0518, 0.2285, 0.7439], ["Br", "4a", 0.0807, 0.4845, 0.6497], ["Br", "4a", 0.149, 0.0069, 0.2018], ["Br", "4a", 0.1394, 0.3033, 0.9227], ["Br", "4a", 0.3114, 0.2346, 0.5014], ["Br", "4a", 0.3655, 0.309, 0.1927], ["Br", "4a", 0.4495, 0.2942, 0.8833]], "relaxed_in": "r²SCAN+rVV10", "starting_structure": "a calculated one from the Alexandria database"}, "values": {"sites": {"Na1": {"Vzz_1e21_V_per_m2": -0.42, "asymmetry": 0.91, "isotope": "23Na", "quadrupole_coupling_size_MHz": 1.06, "highest_NQR_line_MHz": 0.6}, "Na2": {"Vzz_1e21_V_per_m2": 0.58, "asymmetry": 0.84, "isotope": "23Na", "quadrupole_coupling_size_MHz": 1.47, "highest_NQR_line_MHz": 0.815}, "Na3": {"Vzz_1e21_V_per_m2": -0.6, "asymmetry": 0.52, "isotope": "23Na", "quadrupole_coupling_size_MHz": 1.52, "highest_NQR_line_MHz": 0.792}, "Na4": {"Vzz_1e21_V_per_m2": 0.59, "asymmetry": 0.88, "isotope": "23Na", "quadrupole_coupling_size_MHz": 1.49, "highest_NQR_line_MHz": 0.837}, "Zn": {"Vzz_1e21_V_per_m2": -2.03, "asymmetry": 0.95, "isotope": "67Zn", "quadrupole_coupling_size_MHz": 6.0, "highest_NQR_line_MHz": 1.6}, "Br1": {"Vzz_1e21_V_per_m2": 17.1, "asymmetry": 0.16, "Vzz_axis": "towards a neighbouring Zn", "isotope": "79Br", "quadrupole_coupling_size_MHz": 128, "highest_NQR_line_MHz": 64.1}, "Br2": {"Vzz_1e21_V_per_m2": 18.1, "asymmetry": 0.11, "Vzz_axis": "towards a neighbouring Zn", "isotope": "79Br", "quadrupole_coupling_size_MHz": 135, "highest_NQR_line_MHz": 67.9}, "Br3": {"Vzz_1e21_V_per_m2": 18.3, "asymmetry": 0.17, "Vzz_axis": "towards a neighbouring Zn", "isotope": "79Br", "quadrupole_coupling_size_MHz": 137, "highest_NQR_line_MHz": 68.7}, "Br4": {"Vzz_1e21_V_per_m2": -1.69, "asymmetry": 0.41, "Vzz_axis": "at 21° to its shortest bond (to Na)", "isotope": "79Br", "quadrupole_coupling_size_MHz": 12.6, "highest_NQR_line_MHz": 6.49}, "Br5": {"Vzz_1e21_V_per_m2": 23.0, "asymmetry": 0.19, "Vzz_axis": "towards a neighbouring Zn", "isotope": "79Br", "quadrupole_coupling_size_MHz": 172, "highest_NQR_line_MHz": 86.5}, "Br6": {"Vzz_1e21_V_per_m2": -5.11, "asymmetry": 0.34, "Vzz_axis": "at 58° to its shortest bond (to Na)", "isotope": "79Br", "quadrupole_coupling_size_MHz": 38.1, "highest_NQR_line_MHz": 19.4}}}, "ground_state": {"method": "r²SCAN+rVV10", "program": "dft", "energy_above_hull_meV_per_atom": 60, "magnetic_order": "none"}, "notes_on_the_results": {"notes": ["By Löwdin's projections, Br2's p orbital along the axis of Vzz holds 1.80 electrons, and the two across it 1.93 each on average; Br3's p orbital along the axis of Vzz holds 1.80 electrons, and the two across it 1.94 each on average; Br5's p orbital along the axis of Vzz holds 1.78 electrons, and the two across it 1.94 each on average. These counts move charge from anions to cations, so they compare only between sites with like neighbours, and to about 0.03 electron. In our tests an imbalance of under 0.2 electron followed the gradient poorly.", "Where the asymmetry is near 1, Vzz's sign and axis say little.", "The remaining notes are on the crystal's structure and ground state.", "The crystal's relaxation moved far from the starting structure."]}, "run_times": {"this_property": ["r²SCAN+rVV10 single point with electric field gradients (22 atoms, 64 k-points): 29 s on 16 vCPUs (Intel Xeon).", "r²SCAN+rVV10 single point (22 atoms, 64 k-points): 31 s on 16 vCPUs (Intel Xeon).", "Together these used 16 vCPU-minutes."]}}